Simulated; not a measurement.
{"property": "binding energies and charge levels of a defect pair", "host": "monoclinic HfO₂", "formula": "HfO2", "space_group": "P2_1/c", "defect": "Ca on a site of Hf next to Mg on a site of Hf", "symbol": "Ca_Hf–Mg_Hf", "method": "The defects' values and the gaps are calculated by DFT, and not measured. The main ones are the hybrid HSE06's, with PBE0's and r²SCAN's beside them where those were obtained. The program is the DFT code, a plane-wave PAW code, at 420 eV, with one mean-value k-point in each supercell. In every functional the cell is held at r²SCAN's lattice, and the host's sites and the distances between them are r²SCAN's. At each charge r²SCAN relaxed many starts in the small cell (sites, bonds made or broken, spins and random moves), and the best of those in the main cell. HSE06 then relaxed the best few at the charges that might be stable, with further starts where a carrier might settle on one atom. PBE0, whose gap is wider, relaxed HSE06's lowest states again. Charged cells have Kumagai and Oba's correction (Phys. Rev. B 89, 195205), by our own code, with the static permittivity. Band edges are the perfect crystal's in the same functional, a hybrid's from a coarse mesh plus r²SCAN's change to a fine one, and they aren't shifted to the measured gap. As a check of the size, r²SCAN's lowest structures were relaxed again in the large cell. There is no spin–orbit coupling, dispersion term or vibrational energy. Each run's spin is collinear and fixed. Open shells with no net spin were tried only on dangling bonds in a covalent crystal, or where some moments had turned over by themselves. Holes on separate anions were mostly tried only with parallel spins, so their net spin is undecided.", "known_error": "Against 60 measured levels of pairs, most of them in Si and none a deep one in an oxide, this method's HSE06 missed by 0.09 eV on average and by at most 0.42, so close levels or spins may be in the wrong order, and 14 of the 60 came out metastable or at or beyond a band's edge. Against 18 measured binding energies HSE06 missed by 0.21 eV on average and by at most 0.74, nearly always binding too strongly. Other functionals' values weren't checked against measurements. Levels in wide-gap oxides and nitrides are probably less sure, since they move with the share of exact exchange. The large cell moved about 95% of r²SCAN's levels and bindings by 0.09 eV or less, though it tends to move a layered host's further. Searching 61 defects again, with three times the random moves, found a lower state in HSE06 for 5 of them, by 0.2 to 0.5 eV, and at 7 of 183 stable charges.", "definitions": "The two parts are nearest neighbours of their kinds of site, and an interstitial lies beside its partner or on an atom beside it. A binding energy is the separate parts' energy less the pair's, so it's positive where they attract. At a fixed charge the parts share it in the cheapest way that their counted states allow, which may leave a hole (h⁺) or an electron (e⁻) to the crystal. At a given Fermi level each has its own stable charge, and electrons come and go at that level. A neutral defect is the lowest of its neutral state and its charged ones with their carriers given to the crystal, at the band's edge or self-trapped. Each charge has the lowest sites, shape and spin that were found for it, so a level may join states on unlike sites. Levels are thermodynamic. Stable charges, structures and unlabelled values are HSE06's. A level at or just beyond an edge is of a localised state, and may lie inside the real gap, above all where HSE06's is too narrow. Another functional's values are for the same charges, from its own valence band, and may lie outside its own gap. They're left out where no such state was obtained in it, or its lowest isn't counted. A state isn't counted if a carrier has over 30% of its weight spread on the far half of the atoms, so shallow, hydrogen-like levels are missing, and such a donor or acceptor shows as charged across the gap. Nor is one in which the host breaks down at an extreme charge, by joining its anions with more holes than the parts bring or by further atoms leaving their sites, though most that have a milder charge's shape do count, as do most pairs with v_O at +2. Such states weren't searched in full. A state's energy is its cell's less the perfect cell's, with its electrons exchanged at the valence band's top and no reservoir for its atoms. Its nearest atoms are in Å from its middle. An atom's moment is the spin in its share of the cell, which can be a neighbour's dangling bond's. A small v is a vacancy.", "notes_with_values_in_HSE06_unless_they_name_another_method": ["Some of these results are doubtful; see the notes after them."], "band_gap_eV": {"HSE06": 5.69, "PBE0": 6.45, "r2SCAN": 4.59}, "binding_energies": {"at_fixed_charge": [{"reaction": "Ca_Hf(0) + Mg_Hf(0) → Ca_Hf–Mg_Hf(0)", "binding_eV": {"HSE06": 1.07, "PBE0": 1.07, "r2SCAN": 1.03, "r2SCAN_in_the_large_cell": 0.99}}, {"reaction": "Ca_Hf(-2) + Mg_Hf(0) → Ca_Hf–Mg_Hf(-2)", "binding_eV": {"HSE06": 0.81, "PBE0": 0.81, "r2SCAN": 0.8, "r2SCAN_in_the_large_cell": 0.79}}, {"reaction": "Ca_Hf(-2) + Mg_Hf(-2) → Ca_Hf–Mg_Hf(-4)", "binding_eV": {"HSE06": -0.67, "PBE0": -0.68, "r2SCAN": -0.65, "r2SCAN_in_the_large_cell": -0.67}}], "by_fermi_level_in_HSE06": [{"fermi_level": "the host's own trapped hole's", "reaction": "Ca_Hf(0) + Mg_Hf(+2) + 2 e⁻ → Ca_Hf–Mg_Hf(0)", "doubt": "Undecided, since in HSE06 it would move by -0.7 eV with the rearranged states that aren't counted.", "binding_eV": {"HSE06": 0.52}}, {"fermi_level": "mid-gap", "reaction": "Ca_Hf(-2) + Mg_Hf(-2) → Ca_Hf–Mg_Hf(-4)", "binding_eV": {"HSE06": -0.67}}, {"fermi_level": "the conduction band's bottom", "reaction": "Ca_Hf(-2) + Mg_Hf(-2) → Ca_Hf–Mg_Hf(-4)", "binding_eV": {"HSE06": -0.67}}], "between_neutral_defects_in_HSE06": {"binding_eV": {"HSE06": 1.07}, "with_their_carriers_in_the_crystal": []}, "further_apart_in_r2SCAN": {"charge": -4, "about": "Some pairings beyond nearest neighbours, on the nearest pair's kinds of site, each relaxed once at its spin, with no search. A negative energy means that it's bound more strongly.", "pairings": [{"sites_apart_Å": 4.54, "energy_above_the_nearest_pair_eV": {"r2SCAN": -0.13}}]}}, "stable_charges_in_HSE06": [0, -2, -4], "charge_transition_levels": [{"transition": "(0/-2)", "above_valence_band_eV": {"HSE06": 1.35, "PBE0": 1.73, "r2SCAN": 0.51, "r2SCAN_in_the_large_cell": 0.51}, "below_conduction_band_in_HSE06_eV": 4.34}, {"transition": "(-2/-4)", "above_valence_band_eV": {"HSE06": 2.06, "PBE0": 2.45, "r2SCAN": 1.2, "r2SCAN_in_the_large_cell": 1.22}, "below_conduction_band_in_HSE06_eV": 3.62}], "levels_of_metastable_charges_between": [{"transition": "(0/-1)", "above_valence_band_eV": {"HSE06": 1.42, "r2SCAN": 0.47}, "below_conduction_band_in_HSE06_eV": 4.27}, {"transition": "(-1/-2)", "above_valence_band_eV": {"HSE06": 1.28, "r2SCAN": 0.56}, "below_conduction_band_in_HSE06_eV": 4.41}, {"transition": "(-2/-3)", "above_valence_band_eV": {"HSE06": 2.19, "r2SCAN": 1.19}, "below_conduction_band_in_HSE06_eV": 3.5}, {"transition": "(-3/-4)", "above_valence_band_eV": {"HSE06": 1.94, "r2SCAN": 1.22}, "below_conduction_band_in_HSE06_eV": 3.75}], "parts_alone": {"Ca_Hf": {"stable_charges_in_HSE06": [0, -2], "charge_transition_levels": [{"transition": "(0/-2)", "above_valence_band_eV": {"HSE06": 1.22, "PBE0": 1.6, "r2SCAN": 0.4, "r2SCAN_in_the_large_cell": 0.41}, "below_conduction_band_in_HSE06_eV": 4.47}], "levels_of_metastable_charges_between": [{"transition": "(0/-1)", "above_valence_band_eV": {"HSE06": 1.55, "PBE0": 1.93, "r2SCAN": 0.52, "r2SCAN_in_the_large_cell": 0.55}, "below_conduction_band_in_HSE06_eV": 4.13}, {"transition": "(-1/-2)", "above_valence_band_eV": {"HSE06": 0.89, "PBE0": 1.27, "r2SCAN": 0.27, "r2SCAN_in_the_large_cell": 0.26}, "below_conduction_band_in_HSE06_eV": 4.8}]}, "Mg_Hf": {"stable_charges_in_HSE06": [2, 1, 0, -2], "charge_transition_levels": [{"transition": "(+2/+1)", "above_valence_band_eV": {"HSE06": 0.16, "PBE0": 0.54}, "below_conduction_band_in_HSE06_eV": 5.53}, {"transition": "(+1/0)", "above_valence_band_eV": {"HSE06": 0.61, "PBE0": 0.99}, "below_conduction_band_in_HSE06_eV": 5.08}, {"transition": "(0/-2)", "above_valence_band_eV": {"HSE06": 1.32, "PBE0": 1.7, "r2SCAN": 0.48, "r2SCAN_in_the_large_cell": 0.48}, "below_conduction_band_in_HSE06_eV": 4.37}], "levels_of_metastable_charges_between": [{"transition": "(0/-1)", "above_valence_band_eV": {"HSE06": 1.61, "PBE0": 1.99, "r2SCAN": 0.58, "r2SCAN_in_the_large_cell": 0.6}, "below_conduction_band_in_HSE06_eV": 4.08}, {"transition": "(-1/-2)", "above_valence_band_eV": {"HSE06": 1.03, "PBE0": 1.42, "r2SCAN": 0.37, "r2SCAN_in_the_large_cell": 0.36}, "below_conduction_band_in_HSE06_eV": 4.66}]}}, "states": [{"method": "HSE06", "charge": 0, "stable_for_fermi_levels_eV": [0.0, 1.35], "net_spin_μB": 0, "structure": "One O lies between the sites, with 2 O at 1.39 to 1.40 Å, 1 Mg at 1.98 Å and 1 Ca at 2.55 Å. One Mg lies 0.81 Å from a 7-fold site of Hf, with 5 O at 1.93 to 2.01 Å. One Ca lies on a 7-fold site of Hf, with 7 O at 2.18 to 2.55 Å. A 3-fold site of O is empty, 1.75 Å from the O, 2.71 Å from the Mg and 2.23 Å from the Ca.", "energy_eV": {"HSE06": 27714.966}, "of_which_Kumagai_Oba_correction_eV": 0, "nearest_atoms": ["O 0.08 -0.78 0.37", "Mg 1.90 -0.12 0.79", "Ca -1.36 0.06 -1.56", "O -0.29 -1.62 1.41", "O 0.08 -1.53 -0.81", "O 1.87 1.27 2.13", "O 2.74 -1.43 -0.41", "O 2.27 -1.33 2.33", "O 2.25 1.33 -0.56", "O -0.13 1.75 -2.20", "O -2.11 -1.40 -3.01", "Hf -1.94 2.48 1.20", "O -2.79 1.35 -0.34", "O -2.56 1.28 -3.19", "O -2.59 -1.49 -0.25", "O -0.98 1.52 2.79", "O -0.07 3.31 1.28", "O 4.45 0.79 0.42", "Hf 3.36 2.40 1.12"], "next_state_found": {"method": "HSE06", "higher_by_eV": {"HSE06": 0.13}, "net_spin_μB": 0, "structure": "One O lies between the sites, with 1 O at 1.45 Å, 2 Hf at 2.07 to 2.87 Å and 1 Ca at 2.47 Å. One O lies between the sites, with 1 O at 1.45 Å, 1 Mg at 1.92 Å and 1 Ca at 2.36 Å. One Ca lies on a 7-fold site of Hf, with 7 O at 2.21 to 2.55 Å. One Mg lies 0.52 Å from a 7-fold site of Hf, with 6 O at 1.92 to 2.43 Å. A 3-fold site of O is empty, 3.50 Å from the O, 1.21 Å from the O and 2.14 Å from the Ca. A 3-fold site of O is empty, 1.46 Å from the O, 2.14 Å from the O and 1.81 Å from the Ca. The two empty sites are 2.57 Å apart."}}, {"method": "HSE06", "charge": -1, "stable_for_fermi_levels_eV": null, "net_spin_μB": 1, "structure": "One O lies between the sites, with 1 O at 1.31 Å, 1 Mg at 2.35 Å, 1 Hf at 2.65 Å and 1 Ca at 2.72 Å. One Ca lies on a 7-fold site of Hf, with 7 O at 2.18 to 2.72 Å. One Mg lies 0.33 Å from a 7-fold site of Hf, with 7 O at 2.05 to 2.35 Å. A 3-fold site of O is empty, 1.59 Å from the O, 2.04 Å from the Ca and 2.32 Å from the Mg. Its largest moments, in μB, are 0.57 on O and 0.36 on O.", "energy_eV": {"HSE06": 27716.381}, "of_which_Kumagai_Oba_correction_eV": 0.397}, {"method": "HSE06", "charge": -2, "stable_for_fermi_levels_eV": [1.35, 2.06], "net_spin_μB": 0, "structure": "One O lies between the sites, with 1 O at 1.46 Å, 1 Mg at 1.99 Å and 2 Hf at 2.11 to 2.74 Å. One Ca lies on a 7-fold site of Hf, with 6 O at 2.18 to 2.38 Å. One Mg lies 0.41 Å from a 7-fold site of Hf, with 6 O at 1.96 to 2.37 Å. A 3-fold site of O is empty, 1.13 Å from the O, 2.01 Å from the Ca and 2.38 Å from the Mg.", "energy_eV": {"HSE06": 27717.661}, "of_which_Kumagai_Oba_correction_eV": 0.99, "nearest_atoms": ["O 0.93 0.00 0.51", "Ca -1.84 1.28 -0.06", "Mg 1.04 -1.57 -0.70", "O 2.19 -0.05 1.25", "O -0.77 -2.30 -0.74", "O 2.19 -2.86 -1.70", "O 0.25 -0.52 -2.31", "Hf 0.59 1.02 2.33", "O 1.76 -2.70 0.98", "O -0.61 2.92 -0.80", "O -2.59 -0.21 -1.54", "O -1.06 2.00 1.96", "O -3.01 -0.29 1.21", "O -3.50 2.53 1.03", "O 2.72 -0.10 -1.51", "O -3.05 2.46 -1.74", "O 1.69 2.52 0.98", "Hf 3.23 1.37 -0.10", "O -0.58 -0.57 2.87"], "next_state_found": {"method": "HSE06", "higher_by_eV": {"HSE06": 0.06}, "net_spin_μB": 0, "structure": "One O lies between the sites, with 1 O at 1.46 Å, 1 Mg at 2.11 Å, 1 Hf at 2.29 Å and 1 Ca at 2.49 Å. One Ca lies on a 7-fold site of Hf, with 7 O at 2.19 to 2.49 Å. One Mg lies on a 7-fold site of Hf, with 7 O at 2.05 to 2.38 Å. A 3-fold site of O is empty, 1.50 Å from the O, 1.97 Å from the Ca and 2.26 Å from the Mg."}}, {"method": "HSE06", "charge": -3, "stable_for_fermi_levels_eV": null, "net_spin_μB": 1, "structure": "One Ca lies on a 7-fold site of Hf, with 7 O at 2.18 to 2.45 Å. One Mg lies on a 7-fold site of Hf, with 6 O at 1.99 to 2.29 Å. Those two atoms are 3.91 Å apart. Its largest moments, in μB, are 0.66 on O and 0.32 on O.", "energy_eV": {"HSE06": 27719.847}, "of_which_Kumagai_Oba_correction_eV": 1.77}, {"method": "HSE06", "charge": -4, "stable_for_fermi_levels_eV": [2.06, 5.69], "net_spin_μB": 0, "structure": "One Mg lies on a 7-fold site of Hf, with 7 O at 2.02 to 2.57 Å. One Ca lies on a 7-fold site of Hf, with 7 O at 2.19 to 2.42 Å. Those two atoms are 3.94 Å apart.", "energy_eV": {"HSE06": 27721.788}, "of_which_Kumagai_Oba_correction_eV": 2.754, "nearest_atoms": ["Mg -0.18 1.44 1.33", "Ca 0.18 -1.44 -1.33", "O 1.53 0.40 1.58", "O 0.91 3.02 0.53", "O -1.03 0.18 -0.11", "O 0.52 2.16 3.23", "O 2.10 -0.43 -1.03", "O 1.38 -3.16 -2.10", "O -1.84 2.63 2.27", "O -0.54 0.06 -2.87", "O -1.37 -0.11 2.52", "O 0.99 -2.22 0.68", "O -1.49 -2.70 -0.27", "O -1.02 -2.62 -3.06", "O -1.49 2.69 -0.50"], "next_state_found": {"method": "HSE06", "higher_by_eV": {"HSE06": 0.07}, "net_spin_μB": 0, "structure": "One Ca lies on a 7-fold site of Hf, with 7 O at 2.19 to 2.40 Å. One Mg lies on a 7-fold site of Hf, with 7 O at 2.02 to 2.46 Å. Those two atoms are 3.86 Å apart."}}], "search": {"charges_tried": [-6, -5, -4, -3, -2, -1, 0, 1, 2], "r2SCAN_relaxations_in_the_small_cell": 624, "r2SCAN_relaxations_in_the_main_cell": 58, "HSE06_relaxations": 58}, "host_crystal": {"lattice": "relaxed in r²SCAN", "primitive_cell_Å": ["5.1140 0.0000 -0.0063", "0.0000 5.1815 0.0000", "-0.8642 0.0000 5.2243"], "atoms_Å": ["Hf 0.8923 0.2168 1.5230", "Hf 3.3574 4.9648 3.6950", "Hf 3.7896 2.8075 1.0828", "Hf 0.4602 2.3740 4.1351", "O -0.1845 3.8465 2.7241", "O 4.4343 1.3350 2.4938", "O 4.0022 1.2557 5.1060", "O 0.2476 3.9258 0.1120", "O 1.6318 0.8613 3.4243", "O 2.6180 4.3202 1.7937", "O 2.1859 3.4521 4.4058", "O 2.0639 1.7294 0.8121"], "static_permittivity_in_r2SCAN_xx_yy_zz": [19.8, 18.3, 15.0], "supercells": {"small": {"atoms": 96, "nearest_image_Å": 10.6}, "main": {"atoms": 144, "nearest_image_Å": 12.4, "matrix": [[-1, 2, -1], [1, 2, 1], [2, -1, -1]], "k_point": [0.23, -0.23, -0.208]}, "large": {"atoms": 288, "nearest_image_Å": 15.9}}}, "notes_on_the_results": {"notes_with_values_in_HSE06_unless_they_name_another_method": ["Ca_Hf–Mg_Hf(0) has more of the host's atoms off their sites than at -4, so its further carriers may be held by the rearranged host as much as by the defect.", "Ca_Hf–Mg_Hf(-2) has more of the host's atoms off their sites than at -4, so its further carriers may be held by the rearranged host as much as by the defect.", "Ca_Hf–Mg_Hf(-4) has a charge correction of 2.8 eV, so its energy is less sure.", "Ca_Hf–Mg_Hf(+1) has a state in which atoms of the host have joined or left their sites to take the further holes, which isn't counted. It would lie under the less positive charges for a Fermi level below 1.27 eV.", "Ca_Hf(0) has more of the host's atoms off their sites than at -2, so its further carriers may be held by the rearranged host as much as by the defect.", "Ca_Hf(+1) has a state in which atoms of the host have joined or left their sites to take the further holes, which isn't counted. It would lie under the less positive charges for a Fermi level below 0.74 eV.", "Ca_Hf(+2) has a state in which atoms of the host have joined or left their sites to take the further holes, which isn't counted. It would lie under the less positive charges for a Fermi level below 0.63 eV.", "Mg_Hf(+2) has more bonds between the host's anions than at -2, so its further holes may be held by the rearranged host as much as by the defect.", "Mg_Hf(+1) has more bonds between the host's anions than at -2, so its further holes may be held by the rearranged host as much as by the defect.", "Mg_Hf(+1) has a state in which atoms of the host have joined or left their sites to take the further holes, which isn't counted. It would lie under the less positive charges for a Fermi level below 0.79 eV. The state that is given lies 0.19 eV above it.", "Mg_Hf(+2) has a state in which atoms of the host have joined or left their sites to take the further holes, which isn't counted. It would lie under the less positive charges for a Fermi level below 0.81 eV. The state that is given lies 0.86 eV above it.", "In HSE06 the host traps a hole by itself, 0.10 eV from the band's edge, so a further one that a defect holds no more than 0.05 eV deeper isn't counted."]}, "run_times": ["search of many r²SCAN relaxations, four at a time, in the small cell, 13 runs (96 atoms): 1,425 to 6,152 s each on 16 vCPUs (AMD EPYC).", "r²SCAN relaxation, in the main cell, 60 runs: 79 to 626 s each on 8 vCPUs (AMD EPYC, Intel Xeon).", "HSE06 band edges, in the primitive cell (12 atoms): 17 s on 32 vCPUs (AMD EPYC).", "r²SCAN band edges, in the primitive cell, 2 runs (12 atoms): 8 to 42 s each on 32 vCPUs (AMD EPYC).", "HSE06 relaxation, in the main cell, 59 runs: 7 to 41 s each on one H100.", "HSE06 relaxation, in the main cell, which ended unfinished: 61 s on one H100.", "r²SCAN relaxation, in the large cell: 94 s on 32 vCPUs (AMD EPYC).", "r²SCAN relaxation, in the large cell, 3 runs: 7 to 10 s each on one H100.", "PBE0 relaxation, in the main cell, 4 runs: 6 to 7 s each on one H100.", "PBE0 band edges, in the primitive cell (12 atoms): 15 s on 32 vCPUs (AMD EPYC)."]}